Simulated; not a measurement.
{"formula": "TaPt9Ga2", "space_group": "P4/mmm", "property": "optical response and colour of a metal", "method": {"name": "r²SCAN", "program": "dft", "known_error": "In our tests on 21 metals, its reflectance near 633 nm missed the measured one by 4 percentage points in the median, but by 19 to 28 in copper, TiN and AuAl₂, and in an earlier test by 38 in VN."}, "notes": ["The spectrum is that of independent particles, without local fields or spin–orbit coupling. The free electrons' damping isn't calculated, but taken as 0.1 eV. The transitions between bands are smeared by 0.1 eV, and their lifetimes, which would smooth peaks and dips, are left out.", "A reflectance is a flat surface's at normal incidence, and the colour is that of its mirror reflection in daylight. They and ε are means over polarisations. The film is free-standing and has that mean ε, and the sunlight is AM1.5G. The sphere is far smaller than the wavelength, and a value for a range is a mean over photon energy.", "The lowest plasmon is taken as the first energy at which ε₁ rises through zero with an ε₂ under 2, or under 5 if that zero is sharp."], "structure": {"cell": {"a": 3.94, "c": 11.75}, "sites": [["Ta", "1a", 0, 0, 0], ["Pt", "1c", 0.5, 0.5, 0], ["Pt", "2e", 0, 0.5, 0.5], ["Pt", "2h", 0.5, 0.5, 0.3322], ["Pt", "4i", 0, 0.5, 0.1643], ["Ga", "2g", 0, 0, 0.3422]], "relaxed_in": "r²SCAN", "starting_structure": "a guess, made by putting other elements into another crystal's structure, and relaxing or resizing it with learned potentials"}, "values": {"unscreened_plasma_energy_of_free_electrons_eV": 2.78, "polarisation_of_plasmon_and_onset": "none, as they are those of the mean ε", "lowest_plasmon_eV": null, "interband_onset_eV": null, "reflectance_percent": {"450 nm": 62, "550 nm": 61, "633 nm": 58, "650 nm": 58}, "permittivity_at_633_nm": {"ε1": 17, "ε2": 35}, "interband_ε2": {"0.5 eV": 19, "0.75 eV": 20, "1 eV": 28, "1.25 eV": 33, "1.5 eV": 35, "2 eV": 35, "3 eV": 22, "5 eV": 8.9}, "colour_CIELAB": {"L*": 82, "a*": -2, "b*": -1, "C*": 3}, "sunlight_absorbed_by_an_opaque_piece_percent": 42, "daylight_through_a_10_nm_film_percent": 10, "width_of_hyperbolic_range_eV": 0.0, "absorption_of_a_small_sphere_in_water_um2_per_um3": {"400 to 700 nm": 8.1, "700 to 1350 nm": 2.5}, "mean_interband_ε2_from_800_to_2500_nm": 28}, "ground_state": {"method": "r²SCAN", "program": "dft", "energy_above_hull_meV_per_atom": 0, "magnetic_order": "none"}, "notes_on_the_results": {"notes": ["The free electrons' plasma energy is 2.78 eV (2.7 across c and 2.9 along c). The mean ε₁ first rises through zero at 0.42 eV, but with an ε₂ of 32 that is too damped to count as a plasmon. The mean ε has no plasmon up to 24 eV.", "Up to 8 eV, the mean ε₂ of the transitions between bands has a local peak of 40 at 2.3 eV. It is already over 1 at 0.3 eV, the lowest energy that is looked at, so no onset is given.", "The absorption of a small sphere of it in water has no strong, clear peak between 0.5 and 5 eV, but rises to 59 μm² per μm³ by 5 eV. The sphere's plasmon needs ε₁ near −3.5 and a small ε₂.", "From 2.39 eV to 2.60 eV, ε₁ is negative for one polarisation and positive for another, and that is the widest of several such stretches. But to count as hyperbolic it has to be larger in size than ε₂ in both, and no such range is 0.05 eV wide. Within that stretch it comes nearest at 2.50 eV, where ε is −4.1 + 36i across c and 3.9 + 33i along c."]}, "run_times": {"this_property": ["r²SCAN single point with independent-particle optics (12 atoms, 324 k-points, 162-point k-mesh for the optics, 209 bands, k·p interpolation between the k-points): 2.4 min on 4 vCPUs (AMD EPYC)."]}}